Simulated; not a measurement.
{"property": "formation energy of a set of charged defects, by several methods", "host": "ThO2", "host_structure": "fluorite-type", "defect": "Frenkel pair of O", "definition": "The energy to make a vacancy of O and an interstitial O, which was relaxed from the centre of an empty cube, with the defects far apart and fully charged.", "in_every_method": "The structures are r²SCAN's, in fixed supercells on the host's r²SCAN lattice, and the other methods' values are at those. A method shares the doubts of those that it builds on. There is no zero-point, thermal or spin–orbit term, and the two functionals have no added dispersion term. The supercells have no spin polarisation.", "check_against_measurements": "The measured energies were of five alkali halides and three fluorite-type fluorides, and are themselves unsure by 0.1 to 0.3 eV. None was of doubly charged defects, for which the error from the cell's size is likely to be several times as large.", "methods": [{"method": "r²SCAN", "program": "dft", "how": "Plane-wave PAW DFT at 520 eV, in 324 sites. The structures were relaxed with Γ alone, and the value is from single points with one mean-value k-point. It includes 0.47 eV for the periodic images, as point charges in r²SCAN's static permittivity of 20.6.", "known_error": "It missed 8 measured pair energies of halides by 0.20 eV on average (at worst 0.31 too low).", "formation_energy_eV": 4.96}, {"method": "HSE06", "program": "dft", "how": "r²SCAN's value, plus the change from r²SCAN to HSE06 in self-consistent single points, in 96 sites at 520 eV with one mean-value k-point.", "known_error": "It missed 8 measured pair energies of halides by 0.32 eV on average (at worst 0.52 too low).", "formation_energy_eV": 4.96}, {"method": "RPA+ on r²SCAN's orbitals", "program": "dft", "how": "r²SCAN's value, plus the change from r²SCAN to exact exchange with random-phase correlation and a local short-range correction, evaluated once on r²SCAN's orbitals. That is for the whole cell of 96 sites at 500 eV, without the cores' correlation, at the one k-point (½, ½, 0).", "known_error": "It missed 8 measured pair energies of halides by 0.12 eV on average (at worst 0.31 too high).", "formation_energy_eV": 5.03, "each_run_with_its_scf": ["85.3 minutes on 32 vCPUs, with 29 GiB", "36.6 minutes on 32 vCPUs, with 28 GiB", "38.7 minutes on 32 vCPUs, with 29 GiB"]}, {"method": "RPA+ on HSE06's orbitals", "program": "dft", "how": "HSE06's value, plus the change from HSE06 to exact exchange with random-phase correlation and a local short-range correction, evaluated once on HSE06's orbitals. That is for the whole cell of 96 sites at 500 eV, without the cores' correlation, at the one k-point (½, ½, 0).", "known_error": "It missed 8 measured pair energies of halides by 0.12 eV on average (at worst 0.31 too high).", "formation_energy_eV": 5.03, "each_run_with_its_scf": ["122.0 minutes on 32 vCPUs, with 35 GiB", "43.8 minutes on 32 vCPUs, with 34 GiB", "48.1 minutes on 32 vCPUs, with 35 GiB"]}, {"method": "CCSD(T) embedded in RPA+", "program": "dft", "how": "The value in RPA+ on HSE06's orbitals, plus the change when coupled cluster with singles, doubles and perturbative triples replaces it for 40 electrons on and around 1 O and 4 Th, and in turn for 64 electrons on and around 8 O in the perfect crystal, and for the same region with its defect, in the same cell and at the same k-point. It keeps about 8 to 11 virtual natural orbitals for each occupied one, with an MP2 correction for more. The rest of the crystal stays in RPA+.", "known_error": "It missed 8 measured pair energies of halides by 0.26 eV on average (at worst 0.57 too low). That is further than RPA+ or r²SCAN, partly from its few virtual orbitals: 18 for each occupied one raised NaCl's by 0.27 eV, though 20 hardly moved LiF's.", "doubts": ["Some of these results are doubtful; see the notes after them."], "formation_energy_eV": 4.87, "each_run_with_its_scf_and_rpa": ["80.8 minutes on 32 vCPUs, with 35 GiB", "71.4 minutes on 32 vCPUs, with 34 GiB", "104.2 minutes on 32 vCPUs, with 40 GiB", "96.2 minutes on 32 vCPUs, with 42 GiB"], "notes_on_the_results": {"doubts": ["Each defect's region reaches only its nearest neighbours, which are cations for one and anions for the other, though the next ions are only 15% further away in the perfect crystal. So the two regions' errors needn't cancel, and no larger region was tried."]}}], "warnings_in_those_runs": {"correlation_precision": "With these settings, the correlated method runs partly below double precision."}, "structures": {"about": "r²SCAN's places in the smaller cell, in Å, of the atoms near the change, in the perfect crystal and then with each defect. A star marks CCSD(T)'s region.", "unit_cell_ang": [[5.602, 0.0, 0.0], [0.0, 5.602, 0.0], [0.0, 0.0, 5.602]], "supercell_ang": [[11.203, 0.0, 0.0], [0.0, 11.203, 0.0], [0.0, 0.0, 11.203]], "atoms": [["O* 0.00 0.00 0.00 → absent", "Th* -1.40 -1.40 -1.40 → -1.50 -1.50 -1.50", "Th* -1.40 1.40 1.40 → -1.50 1.50 1.50", "Th* 1.40 -1.40 1.40 → 1.50 -1.50 1.50", "Th* 1.40 1.40 -1.40 → 1.49 1.50 -1.50", "O 2.80 0.00 0.00 → 2.61 0.00 0.00", "O 0.00 2.80 0.00 → 0.00 2.61 0.00", "O 0.00 0.00 2.80 → 0.00 0.00 2.61", "O 0.00 0.00 -2.80 → 0.00 0.00 -2.61", "O 0.00 -2.80 0.00 → 0.00 -2.61 0.00", "O -2.80 0.00 0.00 → -2.61 0.00 0.00"], ["O* absent → 0.00 0.00 0.00", "O* -1.40 1.40 1.40 → -1.48 1.48 1.48", "O* -1.40 1.40 -1.40 → -1.48 1.48 -1.49", "O* -1.40 -1.40 1.40 → -1.48 -1.49 1.48", "O* -1.40 -1.40 -1.40 → -1.48 -1.49 -1.49", "O* 1.40 1.40 1.40 → 1.49 1.48 1.48", "O* 1.40 1.40 -1.40 → 1.49 1.48 -1.49", "O* 1.40 -1.40 1.40 → 1.49 -1.49 1.48", "O* 1.40 -1.40 -1.40 → 1.49 -1.49 -1.49", "Th -2.80 0.00 0.00 → -2.68 0.00 0.00", "Th 0.00 0.00 2.80 → 0.00 0.00 2.68", "Th 0.00 2.80 0.00 → 0.00 2.68 0.00", "Th 0.00 -2.80 0.00 → 0.00 -2.69 0.00", "Th 2.80 0.00 0.00 → 2.69 0.00 0.00", "Th 0.00 0.00 -2.80 → 0.00 0.00 -2.69"]]}, "run_times": ["r²SCAN relaxation of the crystal, in the DFT code (12 atoms): 22 s on 16 vCPUs (AMD EPYC).", "r²SCAN relaxation, in the DFT code, 4 runs (95 to 325 atoms): 28 to 239 s each on 16 vCPUs (AMD EPYC).", "r²SCAN single point, in the DFT code, 6 runs (95 to 325 atoms): 17 to 255 s each on 16 vCPUs (AMD EPYC).", "HSE06 single point, in the DFT code, 3 runs (95 to 97 atoms): 92 to 104 s each on 16 vCPUs (AMD EPYC).", "RPA+ single point, in the DFT code, 2 runs (96 atoms): 5,123 to 7,322 s each on 32 vCPUs (Intel Xeon).", "RPA+ single point on r²SCAN's orbitals, in the DFT code, 2 runs (95 to 97 atoms): 2,197 to 2,326 s each on 32 vCPUs (AMD EPYC).", "RPA+ single point on HSE06's orbitals, in the DFT code, 2 runs (95 to 97 atoms): 2,630 to 2,890 s each on 32 vCPUs (AMD EPYC).", "CCSD(T) within RPA+ single point, in the DFT code (96 atoms): 4,847 s on 32 vCPUs (AMD EPYC).", "CCSD(T) within RPA+ single point on HSE06's orbitals, in the DFT code, 3 runs (95 to 97 atoms): 4,284 to 6,251 s each on 32 vCPUs (AMD EPYC)."]}